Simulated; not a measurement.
{"formula": "Rb2MnCl4", "space_group": "I4/mmm", "property": "phonon spectrum", "method": {"name": "harmonic phonons by finite displacements in r²SCAN+U+rVV10", "program": "The DFT code for the forces and phonopy 4.13 for the interpolation, with our own scripts for the force constants and sums", "known_error": "In our tests of r²SCAN on magnetic insulators, mostly with a U, the highest optical frequency at Γ, without any longitudinal shift, was typically 1% from the measured one and at worst 35% (17 crystals), and the entropy, which lacks the spins' part, up to 22% too low (4)."}, "notes": ["The force constants are from frozen waves at 5 distinct wavevectors, on a superlattice that is at least 10 Å across.", "Its magnetic state has less symmetry than its space group, as has any distortion that comes with it, which can split modes, and where it makes two kinds of one named point, the softer is listed.", "The LO–TO splitting is from Born charges and ε∞ found by perturbation theory with PBEsol+U, on the crystal as relaxed in PBEsol+U, with a U of 3.9 eV on Mn, so the longitudinal modes and the highest frequency are less sure than the rest.", "The optical frequencies at Γ are without the shift of the longitudinal modes.", "The sums over the modes are given whether or not the crystal survives to each temperature, and leave out anharmonicity, thermal expansion and the spins' part.", "An instability between the calculated wavevectors could be missed, as could a weak one to a uniform strain.", "The Debye temperature is that of a Debye spectrum with the same mean frequency, and can lie far from the usual one, which rests on the sound waves.", "The dispersion's lines are in the reciprocal axes of the conventional cell, and run from Γ up to the wave that doubles the primitive cell. A point with * is interpolated, which is least sure for the lowest branches, and can make a real mode imaginary. At ζ = 0 the longitudinal modes have their shift for that direction. The moments make some equivalent directions unlike. Each line is only one of those, and its indices don't say which.", "Wavevectors q are in the reciprocal axes of the conventional cell.", "The remaining notes are on the crystal's structure and ground state.", "In our tests on five chlorides and bromides, the gap in r²SCAN with a U was up to 1.5 eV too narrow.", "r²SCAN+U+rVV10 can choose the wrong magnetic order, or give one to a crystal that really has none."], "caution": "The crystal's structure or ground state is in some doubt; see the notes after the results.", "values": {"has_imaginary_modes": false, "highest_frequency_cm-1": 297, "optical_frequencies_at_gamma_cm-1": [55, 55, 67, 67, 96, 98, 98, 104, 104, 106, 116, 128, 128, 147, 203, 213, 263, 263], "highest_longitudinal_frequency_at_gamma_cm-1": 294, "frequencies_at_zone_boundary_cm-1": {"q = (0, 0, 1)": [19, 19, 52, 52, 69, 69, 71, 82, 83, 95, 95, 105, 105, 116, 128, 128, 165, 219, 246, 263, 263], "q = (1/2, 1/2, 0)": [40, 44, 60, 65, 65, 66, 72, 75, 78, 95, 101, 120, 145, 145, 164, 167, 191, 200, 200, 213, 294], "q = (1/2, 0, 1/2)": [49, 52, 54, 55, 61, 71, 74, 84, 96, 101, 104, 116, 128, 131, 138, 150, 171, 202, 220, 260, 269]}, "dispersion_cm-1": {"(ζ, 0, 0)": {"ζ = 0": [0, 0, 0, 55, 55, 67, 78, 96, 98, 98, 104, 105, 106, 116, 128, 147, 166, 203, 213, 263, 294], "ζ = 1/4*": [29, 32, 54, 55, 59, 65, 79, 88, 97, 100, 108, 110, 122, 128, 128, 148, 168, 195, 214, 262, 286], "ζ = 1/2*": [49, 50, 55, 55, 61, 70, 73, 85, 96, 102, 104, 116, 129, 132, 136, 151, 170, 204, 218, 260, 269], "ζ = 3/4*": [36, 48, 53, 53, 67, 73, 79, 83, 89, 91, 95, 110, 118, 126, 128, 160, 161, 187, 231, 262, 280], "ζ = 1": [19, 19, 52, 52, 69, 69, 71, 82, 83, 95, 95, 105, 105, 116, 128, 128, 165, 219, 246, 263, 263]}, "(ζ, ζ, 0)": {"ζ = 0": [0, 0, 0, 55, 55, 67, 78, 96, 98, 98, 104, 105, 106, 116, 128, 147, 166, 203, 213, 263, 294], "ζ = 1/8*": [20, 28, 39, 57, 57, 73, 83, 88, 93, 96, 107, 108, 114, 125, 130, 147, 167, 198, 213, 256, 296], "ζ = 1/4*": [34, 47, 58, 60, 61, 76, 82, 83, 84, 99, 100, 113, 136, 137, 147, 150, 169, 190, 214, 236, 297], "ζ = 3/8*": [40, 50, 55, 65, 65, 74, 75, 80, 81, 91, 101, 118, 143, 145, 159, 166, 177, 194, 213, 213, 296], "ζ = 1/2": [40, 44, 60, 65, 65, 66, 72, 75, 78, 95, 101, 120, 145, 145, 164, 167, 191, 200, 200, 213, 294]}, "(0, 0, ζ)": {"ζ = 0": [0, 0, 0, 55, 55, 67, 67, 96, 98, 98, 104, 104, 114, 116, 128, 128, 159, 203, 256, 263, 263], "ζ = 1/4*": [7, 7, 21, 55, 55, 67, 67, 93, 97, 97, 104, 104, 112, 116, 128, 128, 160, 205, 255, 263, 263], "ζ = 1/2*": [13, 13, 41, 53, 53, 68, 68, 87, 96, 96, 104, 104, 106, 116, 128, 128, 162, 211, 252, 263, 263], "ζ = 3/4*": [18, 18, 52, 52, 60, 69, 69, 82, 95, 95, 95, 105, 105, 116, 128, 128, 164, 217, 248, 263, 263], "ζ = 1": [19, 19, 52, 52, 69, 69, 71, 82, 83, 95, 95, 105, 105, 116, 128, 128, 165, 219, 246, 263, 263]}}, "density_of_states": {"bin_width_cm-1": 20, "percent_of_modes": [0, 2, 15, 16, 14, 10, 8, 8, 6, 4, 5, 3, 2, 1, 4]}, "mean_frequency_cm-1": 122, "mean_frequency_by_element_cm-1": {"Rb": 68, "Mn": 158, "Cl": 140}, "debye_temperature_of_the_mean_frequency_K": 234, "widest_gap_cm-1": 0, "zero_point_energy_meV_per_atom": 22.7, "vibrational_free_energy_meV_per_atom": {"50 K": 21, "100 K": 15, "200 K": -12, "298 K": -51, "600 K": -213, "1000 K": -488}, "vibrational_entropy_J_per_K_mol_atoms": {"50 K": 7.3, "100 K": 18.1, "200 K": 32.9, "298 K": 42.4, "600 K": 59.5, "1000 K": 72.1}, "isochoric_heat_capacity_J_per_K_mol_atoms": {"50 K": 11.8, "100 K": 19.0, "200 K": 23.1, "298 K": 24.0, "600 K": 24.7, "1000 K": 24.9}, "isochoric_specific_heat_at_298_K_J_per_g_K": 0.458, "mean_on_site_force_constant_N_per_m": {"Rb": 26, "Mn": 92, "Cl": 51}, "rms_displacement_along_one_axis_at_298_K_Å": {"Rb": 0.163, "Mn": 0.116, "Cl": 0.156}, "rms_displacement_along_one_axis_at_0_K_Å": {"Rb": 0.057, "Mn": 0.05, "Cl": 0.066}, "rms_displacement_by_axis_at_298_K_Å": {"Rb": {"c": 0.135, "perpendicular to c": 0.175}, "Mn": {"c": 0.127, "perpendicular to c": 0.11}, "Cl": {"c": 0.149, "perpendicular to c": 0.16}}}, "structure": {"cell": {"a": 5.015, "c": 16.096}, "sites": [["Rb", "4e", 0, 0, 0.3582], ["Mn", "2a", 0, 0, 0], ["Cl", "4c", 0, 0.5, 0], ["Cl", "4e", 0, 0, 0.1576]], "relaxed_in": "r²SCAN+U+rVV10 (U = 1.7 eV on Mn)", "starting_structure": "a measured one from the Crystallography Open Database"}, "ground_state": {"method": "r²SCAN+U+rVV10", "program": "dft", "energy_above_hull_meV_per_atom": 0, "magnetic_order": "antiferromagnetic"}, "notes_on_the_results": {"notes": ["The zone's boundary is listed only where a wave doubles the cell. The softest mode there has 46% of its kinetic energy on Rb, 38% on Cl and 16% on Mn, and moves the atoms mostly perpendicular to c.", "The spectrum has no gap wider than 6 cm⁻¹.", "The forces are those of its calculated antiferromagnetic order at 0 K.", "The remaining notes are on the crystal's structure and ground state.", "Only estimates put some other structures of this formula higher, so one may still be lower. They rest on stored DFT results in the DFT code's r²SCAN+U, shifted by a fit to the scale of the DFT code's r²SCAN+U+rVV10. Only the shift depends on structures that a learned potential relaxed."]}, "run_times": {"this_property": ["r²SCAN+U+rVV10 single point (14 atoms, 36 k-points, spin-polarised): 19 s on 4 vCPUs (AMD EPYC).", "r²SCAN+U+rVV10 single point, 36 runs (spin-polarised): from 9 s (14 atoms, 36 k-points) to 25 s (28 atoms, 18 k-points) on 16 vCPUs, summing to 11 min.", "PBEsol+U single point, 2 runs (14 atoms, spin-polarised): 13 s (36 k-points) and 24 s (120 k-points) on 4 vCPUs (AMD EPYC).", "PBEsol+U relaxation (14 atoms, 36 k-points, spin-polarised, 4 steps): 7 s on 16 vCPUs (AMD EPYC).", "PBEsol+U single point with band energies, 2 runs (14 atoms, 120 k-points, spin-polarised): 9 s (bands at 8 k-points) and 13 s (bands at 33 k-points) on 16 vCPUs (AMD EPYC).", "PBEsol+U DFPT permittivity and Born charges with their ground state (14 atoms, 36 k-points, spin-polarised): 2.3 min on 16 vCPUs (AMD EPYC).", "phonopy, phonon spectrum and thermal properties from given force constants (7 atoms): 2 s on 4 vCPUs (AMD EPYC).", "phonopy, phonon density of states from given force constants (7 atoms): 2 s on 4 vCPUs (AMD EPYC).", "phonopy, phonon dispersion from given force constants (7 atoms): 2 s on 4 vCPUs (AMD EPYC).", "Together these used 3.8 vCPU-hours."]}}